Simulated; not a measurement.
{"formula": "Cu3NbSe4", "space_group": "P-43m", "property": "the gap in a hybrid that is tuned to an exact condition in this crystal", "method": {"name": "an optimally tuned hybrid, starting from the crystal as relaxed in r²SCAN", "program": "Our DFT code; Quantum ESPRESSO 7.5 and the patched development version 8.0dev_s227 for the tuning; Wannier90 4.0.3", "run_in": "an optimally tuned hybrid with spin–orbit coupling", "in_general": "It is a PBE-based variant of Wing et al.'s hybrid (arXiv:2012.03278). Exact exchange has a share 1/ε∞ at long range. At short range it is tuned until removing an electron from a valence Wannier function costs its level's depth. Elements beyond Ni bring spin–orbit coupling. On 16 simple solids' measured cells, ours missed measured gaps by 0.13 eV on average, 0.4 at worst, allowing for omitted zero-point motion. Quantum ESPRESSO gives the energies, Wannier90 the function, pydefect the images' term and our DFT code the bands. Our own scripts find the share and the function's level and spread, and take spin–orbit coupling and off-mesh edges from a simpler hybrid.", "caveats": ["With r²SCAN's permittivity in place of a hybrid's, this version's gaps lay 0.1 eV under the published method's on average in 16 solids, and 0.3 eV under at most."]}, "notes": ["The crystal as relaxed in r²SCAN was calculated, with no atom moved, in a hybrid based on PBE whose share of exact exchange changes smoothly with the distance between electrons, from one value to another, and is half-way at 1.3 Å. That distance, set by a range parameter of 0.2 per bohr, is held fixed. Quantum ESPRESSO and Wannier90 tuned the share, and our DFT code gave the bands."], "caution": "Some of these results are doubtful; see the notes after them.", "values": {"band_gap_by_the_optimally_tuned_hybrid_in_eV": 2.45, "excess_of_the_least_direct_gap_over_the_band_gap_by_the_optimally_tuned_hybrid_in_eV": 0.55, "tuned_share_of_exact_exchange_at_short_range_in_%": 25.7, "spread_of_the_Wannier_function_that_it's_tuned_on_in_Å²": 2.59}, "structure": {"cell": {"a": 5.663}, "sites": [["Cu", "3c", 0, 0.5, 0.5], ["Nb", "1b", 0.5, 0.5, 0.5], ["Se", "4e", 0.2505, 0.2505, 0.2505]], "relaxed_in": "r²SCAN", "starting_structure": "a calculated one from the Materials Project"}, "notes_on_the_results": {"notes": ["At long range the share is 14.4%, the inverse of the electronic permittivity, which by perturbation theory in r²SCAN is 6.94.", "The share at short range was tuned on a Wannier function of the topmost isolated valence bands (27 per formula unit). Of the functions nearest to Se, which make up 64% of the levels near the valence top, it had the highest mean level in a first trial. Its centre is at Se, and its spread is 2.59 Å². The functions nearest to Cu make up 36%, and tuning on one of them could move the gap by a few tenths of an eV or more.", "In exact theory, taking an electron out of the highest filled level costs just that level's depth. A solid's bands are too spread out to show whether a hybrid obeys this, so it is asked of the function. In a cell of 32 atoms, with 0.33 eV added for the hole's periodic images, taking the electron out cost 0.07 eV more than the depth at a share of 22%, and 0.01 eV less than the depth at a share of 26%. A straight line through those gives the tuned share, 25.7%. An error of a tenth in the images' term would move that by 1.7 points.", "Band gap in the tuned hybrid, with spin–orbit coupling: 2.45 eV, indirect, from R to X. The least direct gap is 3.00 eV, at X. Without the coupling the band gap is 2.49 eV."]}, "run_times": {"this_calculation": ["Our DFT code, r²SCAN DFPT permittivity and Born charges with their ground state (8 atoms, 5×5×5 k-mesh, further k-points of its own for the field's response): 22 s on 4 vCPUs (AMD EPYC).", "pydefect, image-charge correction: 2 s on 4 vCPUs (AMD EPYC).", "Our DFT code, PBE-based global hybrid single point with band energies (8 atoms, 54 k-points, bands at 3 k-points): 39 s on 16 vCPUs (AMD EPYC).", "Our DFT code, range-separated hybrid single point (8 atoms, 54 k-points): 24 s on 16 vCPUs (AMD EPYC).", "Our DFT code, r²SCAN+SOC single point with band energies (8 atoms, 32 k-points, with a search for the band edges over many further k-points): 7 s on 16 vCPUs (AMD EPYC).", "Our DFT code, PBE-based global hybrid+SOC single point with band energies (8 atoms, 54 k-points, bands at 2 k-points): 2.6 min on 16 vCPUs (AMD EPYC)."]}}